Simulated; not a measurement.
{"formula": "YInO3", "space_group": "P6_3cm", "property": "second-order optical susceptibility", "method": {"name": "r²SCAN perturbation theory to third order, for the electrons at low frequency with the ions held", "program": "The DFT code, with our own scripts for the figures over directions", "known_error": "In our tests on 17 crystals with gaps over 1.5 eV in r²SCAN, a main entry was typically 15% from the one measured with infrared light and at worst 3 times it, in NaNO₂, and small entries were far rougher."}, "notes": ["The response has local fields but no excitons, and keeps r²SCAN's own gap, which is about 2.7 eV on its k-mesh, though a mesh can miss the band edges.", "d is half of χ⁽²⁾, in Voigt's notation with x along a and z along c. Symmetry, and Kleinman's at low frequency, gives the entries that aren't listed, and all change sign in the inverted crystal.", "A powder's d is Kurtz and Perry's root mean square over orientations, which ignores phase matching. The largest d is a size, without its sign.", "The remaining notes are on the crystal's structure and ground state.", "The gap in r²SCAN is typically 20 to 30% too narrow, by our tests."], "caution": "The crystal's structure or ground state is in some doubt; see the notes after the results.", "structure": {"cell": {"a": 6.288, "c": 12.27}, "sites": [["Y", "2a", 0, 0, 0], ["Y", "4b", "1/3", "2/3", 0.0357], ["In", "6c", 0.3334, 0, 0.2703], ["O", "2a", 0, 0, 0.3023], ["O", "4b", "1/3", "2/3", 0.2422], ["O", "6c", 0.3059, 0, 0.0991], ["O", "6c", 0.3623, 0, 0.4397]], "relaxed_in": "r²SCAN", "starting_structure": "a measured one from the Crystallography Open Database"}, "values": {"powder_d_pm_per_V": 0.72, "largest_d_with_pump_and_harmonic_polarised_alike_pm_per_V": 0.82, "light_polarised_for_that_d": "at θ = 58° from z, at any φ", "d_pm_per_V": {"d31": -0.77, "d33": 0.39}, "refractive_indices_for_light_polarised": {"across c": 2.004, "along c": 2.033}, "miller_ratio_pm_per_V": 0.025}, "ground_state": {"method": "r²SCAN", "program": "dft", "energy_above_hull_meV_per_atom": 4, "magnetic_order": "none"}, "notes_on_the_results": {"notes": ["Miller's ratio is the powder's d over the cube of the mean linear susceptibility. The run bounds its own numerical error at 0.04 pm/V in an entry of d.", "The remaining notes are on the crystal's structure and ground state.", "Learned potentials relaxed some other structures of this formula and put them higher, and DFT didn't calculate them, so one may still be lower."]}, "run_times": {"this_property": ["r²SCAN DFPT Raman tensors and χ⁽²⁾ with their ground state (30 atoms, 32 k-points, 144-point k-mesh for the field's response in a reduced basis): 1.8 h on 16 vCPUs (AMD EPYC)."]}}